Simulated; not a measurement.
{"material": "I4/mcm Zr₂Si(101) on P6₃/mmc Be(10-10)", "family": "joints between two conductors", "design": {"substrate": "Be", "film": "Zr2Si", "fit": 1}, "method": "One abrupt interface between two stoichiometric slabs in vacuum, at 0 K, with the film strained to the substrate. Each crystal was relaxed beforehand in r²SCAN+rVV10 in VASP. The learned potential PET-MAD ranked its faces and endings, and with D3 chose the arrangement, and but for a ferromagnet set the film's thinning and inner displacements and each slab's far face, which DFT holds as they are. r²SCAN+rVV10 in our DFT code (PAW, 480 eV, dipole correction) relaxed up to 6 Å on each side of the interface, and the same atoms of each slab alone, for up to three pairs of endings. The values are those of the pair with the highest work of separation less what its two cuts cost in the potential.", "check_against_measurements": {"summary": "The works were compared with published values for 30 pairs. The 6 pairs of solid elements, whose values rest on estimated surface energies, were 0.27 J/m² off (root mean square), but the 24 of a metal on a carbide, nitride or boride, mostly measured as liquid drops and then raised by 28% (the median by which the solid metals' calculated surface energies exceed their liquids' measured surface tensions), were 1.3 J/m² too high on average, and their differences hardly beat predicting none (1.15 against 1.26 J/m²). The work functions of 41 faces, nearly all of elements, were 0.31 eV off, and 0.11 eV too low on average. Works between other compounds, and the distance, are unchecked. About a fifth of the library was added after this comparison: most of its magnets, ordered alloys and semimetals, every crystal of over 24 atoms, and those with Pr, Nd or a noble gas.", "properties": {"work of separation": {"bar": "missed, with an error in a change of 1.18 J/m², against a bar of 0.45 and 1.44 for predicting no change", "least_change_taken_as_resolved": "1.45 J/m²"}, "contact potential": {"bar": "missed, with an error in a change of 0.41 eV, against a bar of 0.30 and 0.82 for predicting no change", "least_change_taken_as_resolved": "0.45 eV"}}}, "warnings": ["Nothing tests whether the two crystals would react, or whether this interface could be grown. Other faces, endings or oxygen contents can give very different values."], "substrate": {"formula": "Be", "space_group": "P6_3/mmc", "lattice_lengths_A": [2.261, 2.261, 3.574], "face": "(10-10)", "cells_in_the_ending": 1, "outer_planes_before_relaxing": "Be, Be at 0.7 Å, Be at 2.0 Å, Be at 2.6 Å", "bare_work_function_eV": 4.52}, "film": {"formula": "Zr2Si", "space_group": "I4/mcm", "lattice_lengths_A": [6.619, 6.619, 5.284], "face": "(101)", "cells_in_the_ending": 1, "outer_planes_before_relaxing": "Zr, Si at 0.4 Å, Zr at 0.8 Å, Zr at 2.1 Å", "bare_work_function_eV": 3.36}, "fit": "4 cells of Zr₂Si(101) on 14 of Be(10-10), with [10-1] along [1-213], in 113.2 Å² and 240 atoms; the film is strained by +1.1% and −0.1% in the plane and −0.2% along its normal", "values": {"work_of_separation_J_per_m2": 2.9, "shortest_distance_across_A": 2.28, "contact_potential_eV": -1.16}, "standard_errors": {}, "definitions": {"work_of_separation_J_per_m2": "The energy to part the interface into two relaxed slabs, with the film still strained.", "shortest_distance_across_A": "The shortest distance between an atom of the substrate and one of the film.", "contact_potential_eV": "The film's work function less the substrate's, on the bare faces that join."}, "search": ["the learned potential PET-MAD, with D3's dispersion, relaxed 32 placings, and has a work of separation of 3.15 J/m² for this one", "Be ends, before relaxing and in one cell of its face, in Be, Be at 0.7 Å, Be at 2.0 Å, Be at 2.6 Å", "Zr₂Si ends, before relaxing and in one cell of its face, in Zr, Si at 0.4 Å, Zr at 0.8 Å, Zr at 2.1 Å"], "other_endings": [], "bonding": "shortest distance across 2.28 Å (Si–Be, the film's atom first); contacts within 1.17 times their covalent radii and 0.7 Å of both atoms' shortest: Si–Be 4.4 per nm² at 2.28–2.35 Å, Zr–Be 34.5 per nm² at 2.42–3.13 Å", "structure": {"cell_A": [[-4.523, 7.148, 0.0], [-11.307, -7.148, 0.0], [0.0, 0.0, 35.84]], "symbols": "Be Be Be Be Be Be Be Be Be Be Be Be Be Be Be Be Be Be Be Be Be Be Be Be Be Be Be Be Be Be Be Be Be Be Be Be Be Be Be Be Be Be Be Be Be Be Be Be Be Be Be Be Be Be Be Be Be Be Be Be Be Be Be Be Be Be Be Be Be Be Be Be Be Be Be Be Be Be Be Be Be Be Be Be Be Be Be Be Be Be Be Be Be Be Be Be Be Be Be Be Be Be Be Be Be Be Be Be Be Be Be Be Be Be Be Be Be Be Be Be Be Be Be Be Be Be Be Be Be Be Be Be Be Be Be Be Be Be Be Be Be Be Be Be Be Be Be Be Be Be Be Be Be Be Be Be Be Be Be Be Be Be Be Be Be Be Be Be Zr Si Zr Zr Si Zr Zr Si Zr Zr Si Zr Zr Si Zr Zr Si Zr Zr Si Zr Zr Si Zr Zr Si Zr Zr Si Zr Zr Si Zr Zr Si Zr Zr Si Zr Zr Si Zr Zr Si Zr Zr Si Zr Zr Si Zr Zr Si Zr Zr Si Zr Zr Si Zr Zr Si Zr Zr Si Zr Zr Si Zr Zr Si Zr", "substrate_atoms": 168, "positions_from_the_learned_potential_A": [[-7.92, -4.46, 6.51], [-13.57, 0.9, 7.06], [-11.31, 2.68, 8.42], [-12.44, 0.89, 9.01], [-7.92, -4.47, 10.34], [-13.57, 0.89, 10.96], [-11.31, 2.68, 12.27], [-12.43, 0.88, 12.91], [-7.91, -4.49, 14.23], [-13.59, 0.87, 14.82], [-11.32, 2.66, 16.25], [-12.39, 0.82, 16.74], [-10.18, -0.89, 6.51], [-11.31, -2.68, 7.06], [-9.05, -0.89, 8.42], [-10.18, -2.68, 9.01], [-10.18, -0.89, 10.34], [-11.31, -2.68, 10.96], [-9.05, -0.89, 12.27], [-10.18, -2.68, 12.91], [-10.16, -0.91, 14.24], [-11.26, -2.72, 14.95], [-8.89, -0.9, 16.06], [-9.96, -2.68, 16.86], [-10.18, 2.68, 6.51], [-11.31, 0.9, 7.06], [-9.05, 2.68, 8.42], [-10.18, 0.89, 9.01], [-10.18, 2.68, 10.34], [-11.31, 0.89, 10.96], [-9.05, 2.68, 12.27], [-10.19, 0.89, 12.9], [-10.21, 2.68, 14.21], [-11.27, 0.88, 14.9], [-9.09, 2.66, 16.14], [-10.11, 0.87, 16.79], [-7.92, -0.89, 6.51], [-9.05, -2.68, 7.06], [-6.79, -0.89, 8.42], [-7.91, -2.68, 9.01], [-7.92, -0.89, 10.34], [-9.05, -2.68, 10.96], [-6.78, -0.89, 12.27], [-7.92, -2.69, 12.92], [-7.93, -0.89, 14.16], [-9.04, -2.7, 14.83], [-6.76, -0.87, 16.66], [-7.76, -2.77, 17.21], [-7.92, 2.68, 6.51], [-9.05, 0.9, 7.06], [-6.79, 2.68, 8.42], [-7.91, 0.89, 9.01], [-7.92, 2.68, 10.34], [-9.05, 0.89, 10.96], [-6.78, 2.68, 12.27], [-7.91, 0.9, 12.89], [-7.93, 2.72, 14.22], [-9.03, 0.91, 14.79], [-6.74, 2.7, 16.11], [-7.84, 1.02, 16.83], [-3.4, -0.89, 6.51], [-4.53, -2.68, 7.06], [-2.26, -0.89, 8.42], [-7.91, 4.47, 9.01], [-3.39, -0.89, 10.34], [-4.52, -2.68, 10.96], [-2.26, -0.89, 12.27], [-7.92, 4.47, 12.84], [-3.4, -0.92, 14.2], [-4.61, -2.68, 14.73], [-2.29, -0.91, 16.14], [-7.93, 4.4, 16.33], [-5.66, -0.89, 6.51], [-6.79, -2.68, 7.06], [-4.52, -0.89, 8.42], [-5.65, -2.68, 9.01], [-5.65, -0.89, 10.34], [-6.78, -2.68, 10.96], [-4.52, -0.89, 12.27], [-5.68, -2.67, 12.91], [-5.68, -0.86, 14.28], [-6.82, -2.65, 14.98], [-4.52, -0.89, 16.15], [-5.52, -2.72, 16.81], [-5.66, 2.68, 6.51], [-6.79, 0.9, 7.06], [-4.52, 2.68, 8.42], [-5.65, 0.89, 9.01], [-5.65, 2.68, 10.34], [-6.78, 0.89, 10.96], [-4.52, 2.68, 12.27], [-5.65, 0.89, 12.88], [-5.63, 2.65, 14.22], [-6.85, 0.91, 14.79], [-4.46, 2.68, 16.26], [-5.64, 0.93, 16.44], [-5.66, 6.26, 6.51], [-6.79, 4.47, 7.06], [-4.52, 6.26, 8.42], [-5.65, 4.47, 9.01], [-5.65, 6.26, 10.34], [-6.78, 4.47, 10.96], [-4.52, 6.25, 12.27], [-5.64, 4.46, 12.89], [-5.65, 6.27, 14.19], [-6.72, 4.46, 14.72], [-4.58, 6.28, 16.09], [-5.69, 4.52, 16.8], [-3.4, 2.68, 6.51], [-4.53, 0.9, 7.06], [-2.26, 2.68, 8.42], [-3.39, 0.89, 9.01], [-3.39, 2.68, 10.34], [-4.52, 0.89, 10.96], [-2.26, 2.68, 12.27], [-3.38, 0.89, 12.89], [-3.36, 2.68, 14.2], [-4.46, 0.89, 14.77], [-2.24, 2.7, 16.09], [-3.45, 0.85, 16.9], [-14.71, -0.89, 6.51], [-4.53, 4.47, 7.06], [-13.57, -0.89, 8.42], [-3.39, 4.47, 9.01], [-14.7, -0.89, 10.34], [-4.52, 4.47, 10.96], [-13.57, -0.89, 12.27], [-3.38, 4.47, 12.88], [-14.71, -0.89, 14.22], [-4.54, 4.46, 14.82], [-13.61, -0.88, 16.18], [-3.43, 4.56, 16.65], [-12.44, -4.46, 6.51], [-2.27, 0.9, 7.06], [-11.31, -4.47, 8.42], [-1.13, 0.89, 9.01], [-12.44, -4.47, 10.34], [-2.26, 0.89, 10.96], [-11.31, -4.47, 12.27], [-1.12, 0.9, 12.92], [-12.45, -4.46, 14.22], [-2.26, 0.88, 14.88], [-11.32, -4.39, 16.87], [-1.23, 0.85, 16.96], [-12.44, -0.89, 6.51], [-13.57, -2.68, 7.06], [-11.31, -0.89, 8.42], [-12.44, -2.68, 9.01], [-12.44, -0.89, 10.34], [-13.57, -2.68, 10.96], [-11.31, -0.89, 12.27], [-12.43, -2.67, 12.92], [-12.41, -0.9, 14.28], [-13.55, -2.66, 14.82], [-11.17, -0.95, 16.38], [-12.52, -2.61, 16.84], [-10.18, -4.46, 6.51], [-11.31, -6.25, 7.06], [-9.05, -4.47, 8.42], [-10.18, -6.25, 9.01], [-10.18, -4.47, 10.34], [-11.31, -6.25, 10.96], [-9.05, -4.47, 12.27], [-10.18, -6.25, 12.89], [-10.15, -4.48, 14.19], [-11.33, -6.21, 14.91], [-9.09, -4.5, 16.07], [-10.26, -6.34, 16.82], [-13.97, 0.03, 29.33], [-11.77, -5.58, 29.11], [-12.18, -2.8, 28.63], [-3.58, 4.64, 27.44], [-15.4, 0.25, 27.02], [-1.86, 1.88, 26.65], [-12.22, -2.77, 25.35], [-14.51, -1.15, 24.96], [-4.26, 3.4, 24.58], [-1.84, 1.83, 23.32], [-13.65, -2.56, 22.92], [-4.6, 6.22, 22.52], [-4.24, 3.35, 21.23], [-12.77, -3.97, 20.95], [-13.29, -1.17, 20.52], [-4.55, 6.09, 18.81], [-11.68, -5.46, 18.92], [-2.78, 3.05, 18.54], [-8.32, 3.61, 29.33], [-6.11, -2.0, 29.11], [-6.52, 0.77, 28.63], [-9.23, 1.06, 27.44], [-9.75, 3.82, 27.02], [-7.52, -1.7, 26.65], [-6.57, 0.81, 25.35], [-8.86, 2.42, 24.96], [-9.92, -0.18, 24.58], [-7.48, -1.71, 23.31], [-7.99, 1.03, 22.89], [-10.25, 2.67, 22.51], [-9.96, -0.18, 21.24], [-7.13, -0.35, 20.86], [-7.62, 2.4, 20.47], [-10.27, 2.62, 18.88], [-6.24, -1.83, 18.83], [-8.76, -0.6, 18.56], [-8.89, -1.75, 29.33], [-11.2, -0.22, 29.11], [-11.61, 2.56, 28.63], [-9.8, -4.3, 27.44], [-10.31, -1.54, 27.02], [-12.6, 0.09, 26.65], [-11.66, 2.59, 25.35], [-9.42, -2.94, 24.96], [-10.48, -5.54, 24.58], [-12.58, 0.07, 23.28], [-8.53, -4.31, 22.94], [-10.85, -2.7, 22.56], [-10.44, -5.56, 21.31], [-12.17, 1.47, 20.84], [-8.15, -2.94, 20.57], [-11.05, -2.72, 19.25], [-11.47, 0.09, 18.76], [-9.0, -4.96, 18.56], [-3.23, 1.82, 29.33], [-5.55, 3.36, 29.11], [-5.96, 6.13, 28.63], [-4.14, -0.72, 27.44], [-4.66, 2.03, 27.02], [-6.95, 3.66, 26.65], [-6.0, 6.17, 25.35], [-3.77, 0.64, 24.96], [-4.83, -1.97, 24.58], [-6.92, 3.63, 23.26], [-2.88, -0.75, 22.89], [-5.19, 0.85, 22.5], [-4.8, -1.99, 21.2], [-6.47, 5.0, 20.82], [-2.46, 0.57, 20.44], [-5.34, 0.79, 18.96], [-5.67, 3.56, 18.86], [-3.36, -1.78, 18.52]], "relaxed_positions_A": [[-7.92, -4.46, 6.51], [-13.57, 0.9, 7.06], [-11.31, 2.68, 8.42], [-12.44, 0.89, 9.01], [-7.92, -4.47, 10.34], [-13.57, 0.89, 10.96], [-11.31, 2.68, 12.27], [-12.44, 0.88, 12.93], [-7.92, -4.49, 14.26], [-13.6, 0.86, 14.86], [-11.32, 2.66, 16.32], [-12.43, 0.82, 16.82], [-10.18, -0.89, 6.51], [-11.31, -2.68, 7.06], [-9.05, -0.89, 8.42], [-10.18, -2.68, 9.01], [-10.18, -0.89, 10.34], [-11.31, -2.68, 10.96], [-9.05, -0.89, 12.27], [-10.18, -2.67, 12.93], [-10.17, -0.91, 14.28], [-11.27, -2.72, 15.0], [-8.87, -0.91, 16.1], [-9.98, -2.68, 16.91], [-10.18, 2.68, 6.51], [-11.31, 0.9, 7.06], [-9.05, 2.68, 8.42], [-10.18, 0.89, 9.01], [-10.18, 2.68, 10.34], [-11.31, 0.89, 10.96], [-9.05, 2.68, 12.27], [-10.19, 0.89, 12.93], [-10.21, 2.67, 14.24], [-11.28, 0.87, 14.95], [-9.06, 2.64, 16.21], [-10.12, 0.86, 16.88], [-7.92, -0.89, 6.51], [-9.05, -2.68, 7.06], [-6.79, -0.89, 8.42], [-7.91, -2.68, 9.01], [-7.92, -0.89, 10.34], [-9.05, -2.68, 10.96], [-6.78, -0.89, 12.27], [-7.92, -2.69, 12.93], [-7.95, -0.9, 14.18], [-9.05, -2.7, 14.87], [-6.73, -0.87, 16.73], [-7.79, -2.75, 17.18], [-7.92, 2.68, 6.51], [-9.05, 0.9, 7.06], [-6.79, 2.68, 8.42], [-7.91, 0.89, 9.01], [-7.92, 2.68, 10.34], [-9.05, 0.89, 10.96], [-6.78, 2.68, 12.27], [-7.91, 0.9, 12.9], [-7.93, 2.71, 14.25], [-9.04, 0.9, 14.83], [-6.74, 2.68, 16.17], [-7.82, 1.0, 16.91], [-3.4, -0.89, 6.51], [-4.53, -2.68, 7.06], [-2.26, -0.89, 8.42], [-7.91, 4.47, 9.01], [-3.39, -0.89, 10.34], [-4.52, -2.68, 10.96], [-2.26, -0.89, 12.27], [-7.93, 4.46, 12.87], [-3.39, -0.93, 14.22], [-4.6, -2.69, 14.78], [-2.3, -0.91, 16.17], [-7.93, 4.4, 16.44], [-5.66, -0.89, 6.51], [-6.79, -2.68, 7.06], [-4.52, -0.89, 8.42], [-5.65, -2.68, 9.01], [-5.65, -0.89, 10.34], [-6.78, -2.68, 10.96], [-4.52, -0.89, 12.27], [-5.69, -2.67, 12.95], [-5.67, -0.86, 14.31], [-6.83, -2.65, 15.02], [-4.51, -0.9, 16.18], [-5.52, -2.74, 16.87], [-5.66, 2.68, 6.51], [-6.79, 0.9, 7.06], [-4.52, 2.68, 8.42], [-5.65, 0.89, 9.01], [-5.65, 2.68, 10.34], [-6.78, 0.89, 10.96], [-4.52, 2.68, 12.27], [-5.65, 0.89, 12.89], [-5.63, 2.64, 14.25], [-6.86, 0.91, 14.81], [-4.5, 2.67, 16.36], [-5.64, 0.9, 16.47], [-5.66, 6.26, 6.51], [-6.79, 4.47, 7.06], [-4.52, 6.26, 8.42], [-5.65, 4.47, 9.01], [-5.65, 6.26, 10.34], [-6.78, 4.47, 10.96], [-4.52, 6.25, 12.27], [-5.63, 4.46, 12.93], [-5.65, 6.26, 14.23], [-6.73, 4.45, 14.78], [-4.57, 6.28, 16.18], [-5.7, 4.52, 16.89], [-3.4, 2.68, 6.51], [-4.53, 0.9, 7.06], [-2.26, 2.68, 8.42], [-3.39, 0.89, 9.01], [-3.39, 2.68, 10.34], [-4.52, 0.89, 10.96], [-2.26, 2.68, 12.27], [-3.38, 0.89, 12.91], [-3.35, 2.69, 14.23], [-4.45, 0.89, 14.81], [-2.24, 2.68, 16.13], [-3.46, 0.85, 16.94], [-14.71, -0.89, 6.51], [-4.53, 4.47, 7.06], [-13.57, -0.89, 8.42], [-3.39, 4.47, 9.01], [-14.7, -0.89, 10.34], [-4.52, 4.47, 10.96], [-13.57, -0.89, 12.27], [-3.38, 4.47, 12.91], [-14.71, -0.89, 14.25], [-4.53, 4.46, 14.89], [-13.6, -0.88, 16.2], [-3.42, 4.56, 16.75], [-12.44, -4.46, 6.51], [-2.27, 0.9, 7.06], [-11.31, -4.47, 8.42], [-1.13, 0.89, 9.01], [-12.44, -4.47, 10.34], [-2.26, 0.89, 10.96], [-11.31, -4.47, 12.27], [-1.11, 0.9, 12.94], [-12.45, -4.45, 14.24], [-2.25, 0.88, 14.9], [-11.36, -4.38, 17.0], [-1.27, 0.83, 17.09], [-12.44, -0.89, 6.51], [-13.57, -2.68, 7.06], [-11.31, -0.89, 8.42], [-12.44, -2.68, 9.01], [-12.44, -0.89, 10.34], [-13.57, -2.68, 10.96], [-11.31, -0.89, 12.27], [-12.42, -2.67, 12.94], [-12.42, -0.89, 14.27], [-13.55, -2.65, 14.88], [-11.21, -0.95, 16.42], [-12.56, -2.6, 16.97], [-10.18, -4.46, 6.51], [-11.31, -6.25, 7.06], [-9.05, -4.47, 8.42], [-10.18, -6.25, 9.01], [-10.18, -4.47, 10.34], [-11.31, -6.25, 10.96], [-9.05, -4.47, 12.27], [-10.18, -6.26, 12.91], [-10.15, -4.48, 14.19], [-11.33, -6.19, 14.99], [-9.14, -4.51, 16.11], [-10.27, -6.33, 16.93], [-13.97, 0.07, 29.43], [-11.77, -5.54, 29.21], [-12.17, -2.77, 28.73], [-3.58, 4.67, 27.54], [-15.4, 0.28, 27.12], [-1.86, 1.91, 26.75], [-12.22, -2.73, 25.45], [-14.51, -1.11, 25.06], [-4.26, 3.43, 24.68], [-1.82, 1.86, 23.41], [-13.62, -2.54, 23.01], [-4.58, 6.24, 22.61], [-4.22, 3.39, 21.33], [-12.75, -3.96, 21.03], [-13.27, -1.16, 20.6], [-4.57, 6.08, 18.98], [-11.59, -5.47, 19.01], [-2.75, 2.96, 18.61], [-8.32, 3.65, 29.43], [-6.11, -1.97, 29.21], [-6.52, 0.81, 28.73], [-9.23, 1.1, 27.54], [-9.75, 3.86, 27.12], [-7.51, -1.66, 26.75], [-6.57, 0.84, 25.45], [-8.86, 2.46, 25.06], [-9.91, -0.14, 24.68], [-7.46, -1.68, 23.4], [-7.96, 1.06, 22.99], [-10.23, 2.69, 22.61], [-9.94, -0.15, 21.35], [-7.13, -0.32, 20.93], [-7.63, 2.43, 20.57], [-10.24, 2.6, 19.02], [-6.22, -1.85, 18.91], [-8.76, -0.66, 18.62], [-8.89, -1.71, 29.43], [-11.2, -0.18, 29.21], [-11.61, 2.6, 28.73], [-9.79, -4.26, 27.54], [-10.31, -1.5, 27.12], [-12.6, 0.13, 26.75], [-11.65, 2.63, 25.45], [-9.42, -2.9, 25.06], [-10.48, -5.5, 24.68], [-12.56, 0.09, 23.37], [-8.52, -4.29, 23.05], [-10.83, -2.69, 22.64], [-10.4, -5.55, 21.42], [-12.15, 1.48, 20.92], [-8.11, -2.93, 20.7], [-11.03, -2.72, 19.35], [-11.45, 0.07, 18.83], [-8.95, -4.86, 18.62], [-3.23, 1.86, 29.43], [-5.55, 3.39, 29.21], [-5.96, 6.17, 28.73], [-4.14, -0.69, 27.54], [-4.66, 2.07, 27.12], [-6.95, 3.7, 26.75], [-6.0, 6.21, 25.45], [-3.77, 0.67, 25.06], [-4.83, -1.93, 24.68], [-6.91, 3.66, 23.35], [-2.87, -0.72, 22.99], [-5.17, 0.89, 22.58], [-4.78, -1.96, 21.29], [-6.46, 5.01, 20.9], [-2.43, 0.59, 20.55], [-5.42, 0.85, 18.99], [-5.66, 3.58, 18.96], [-3.34, -1.6, 18.57]], "largest_force_eV_per_A": 0.077}, "run_times": ["structure search with the learned potential PET-MAD and D3 (240 atoms): 382 s on 16 vCPUs (AMD EPYC).", "r²SCAN+rVV10 relaxation of a slab in our DFT code, 3 runs (72 to 240 atoms): 49 to 414 s each on 16 vCPUs (AMD EPYC).", "r²SCAN+rVV10 single point of a slab in our DFT code, 3 runs (72 to 240 atoms): 74 to 374 s each on 16 vCPUs (AMD EPYC, Intel Xeon)."]}